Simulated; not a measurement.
{"material": "amorphous SiO₂/largely crystalline HfO₂ with an oxide layer of 75% Mg and 25% Zr", "family": "dipole layers between amorphous silica and largely crystalline hafnia", "design": {"dopant": "Zr", "codopant": "Mg", "share": 75}, "added_cations_1e14_per_cm2": {"Mg": 5.44, "Zr": 1.81}, "method": "Learned potentials made this structure. NEP89 quenched the two films, and PET-MAD relaxed them, and then, with every mass set to 25 u, melted the middle of the stack at 5000 K, held it at 3200 K for 4.5 ps, cooled it to 1400 K in 9 ps and then to 100 K, and relaxed it. r²SCAN at 500 eV (PAW, Γ point, dipole correction) then relaxed it for up to 12 steps, towards 0.12 eV/Å. Atoms tagged 0 stayed where the potentials put them, and those tagged 2 moved as one body. The undoped stacks' and crystalline oxides' values were calculated beforehand in the DFT code, with the same PAW files. A threshold shift is the vacuum step of a blank, which is the same stack with a layer of HfO₂, less this stack's.", "check_against_measurements": "This method missed its check: for six elements, differences between mean shifts were 0.32 V off, where 0.25 was allowed and predicting no change gives 0.44. That supports a large change's direction, and not its size. The other quantities are unchecked. No measured shift was compared for Zr.", "limits": "There is no silicon channel, gate metal or fixed charge, and the layer was put at the interface by hand. The potentials have no explicit long-range electrostatics. PET-MAD's energies favour large dipoles more than r²SCAN's do, so it probably exaggerates differences between layers. The slab's free faces can set its gap. The melt's height is fixed by an assumed volume for each oxide, which the added thickness mostly repeats.", "note": "This is one small glass. Its step scatters from glass to glass by 0.6 to 1.2 V, depending on the layer, so only the mean of many is a prediction. A state's shares are as the DFT code divides it among the atoms, and another division would give other shares.", "zero_of_the_shifts": "The blank only adds HfO₂ to HfO₂, which should shift nothing, yet its vacuum step lies 0.26 ± 0.05 V from that of the stack with no layer, for an unknown cause. So the zero of these shifts is unsure by about that much, and those from the blank were mostly more negative than the measured ones. This layer's mean shift is negative from the blank and positive from the stack with no layer, so the calculation doesn't show which way it moves a threshold.", "threshold_shift_of_all_cells_V": {"mean": -0.155, "standard_error": 0.074, "cells": 128, "mean_from_the_stack_with_no_layer": 0.11}, "r2SCAN": {"vacuum_step_hafnia_less_silica_eV": -1.964, "slab_gap_eV": 3.813, "highest_filled_state_shares": {"O": 0.95, "Si": 0.03, "Hf": 0.0, "Mg": 0.02, "Zr": 0.0}, "lowest_empty_state_shares": {"O": 0.39, "Si": 0.0, "Hf": 0.59, "Mg": 0.01, "Zr": 0.01}, "threshold_shift_V": 0.058, "largest_force_left_eV_per_angstrom": 0.086, "dopants": {"Mg": {"effective_coordination_number": 4.1, "oxygen_bond_angstrom": 2.02, "share_of_its_oxygens_on_Si": 0.52, "share_of_its_oxygens_on_Hf": 0.52}, "Zr": {"effective_coordination_number": 4.74, "oxygen_bond_angstrom": 2.053, "share_of_its_oxygens_on_Si": 0.45, "share_of_its_oxygens_on_Hf": 0.45}}, "Si_O_Si_bridges": 42, "oxygens_on_one_Si": 12, "O_O_bonds": 0}, "structure_from_the_learned_potentials": {"cell_angstrom": [10.5, 10.5, 28.0], "elements": "O O O O O Si O Si O O O O Si O Si O Si O Si O O O O Si O Si Si Si O Si O O O Si O Si Si O Si Si O O Si O O Si O Si O O O O O O O Si Si O O O O Si O O O O O O Si O O Si O Hf O O O O Hf Hf O O Hf O O Hf O O Hf O Hf O O O O O Hf O Hf O O O O O O O Hf O O O Hf Hf Hf O O Hf O Hf Hf O O O Hf Hf Hf O O O O O O Hf Hf Hf O O Hf O O O O O O Hf Mg O Mg O O Zr O Zr Mg O O Mg Mg O O O Mg O", "tags": "000101110101011001100000000101101110000000101101110011000101111110111101122221211211221121212222121122221221211221121212221111222112111211111212111111111111111111", "positions_angstrom": [[1.98, 3.914, 7.84], [7.871, 2.614, 7.958], [5.545, 5.747, 6.462], [4.969, 7.89, 10.259], [4.013, 0.08, 5.882], [2.496, 2.286, 11.258], [3.853, 5.426, 10.287], [8.071, 4.621, 13.789], [9.98, 6.447, 5.08], [7.369, 6.325, 11.046], [4.756, 4.007, 8.23], [8.0, 4.092, 12.279], [0.583, 4.335, 8.57], [7.011, 9.613, 9.84], [2.535, 10.028, 12.247], [0.914, 9.46, 8.82], [7.845, 2.907, 6.343], [2.143, 3.508, 12.271], [1.993, 0.065, 9.436], [8.814, 4.104, 5.822], [8.344, 1.584, 5.508], [6.611, 7.559, 8.139], [1.002, 4.284, 5.426], [5.262, 9.753, 6.498], [1.362, 9.98, 6.306], [8.335, 0.04, 6.03], [10.143, 5.045, 5.921], [9.898, 10.148, 12.894], [5.351, 8.254, 5.874], [6.776, 6.915, 12.424], [7.038, 0.607, 17.594], [2.798, 0.661, 8.134], [6.885, 8.292, 17.259], [7.686, 0.188, 10.927], [2.959, 1.168, 12.422], [9.176, 7.733, 5.719], [5.084, 4.227, 6.66], [10.095, 8.07, 7.015], [2.203, 3.553, 6.252], [0.196, 9.522, 7.371], [6.27, 3.27, 6.092], [4.989, 9.603, 8.085], [5.604, 3.256, 15.266], [9.394, 0.018, 7.285], [8.382, 1.495, 10.191], [4.59, 4.04, 9.809], [2.123, 1.965, 5.947], [4.164, 6.796, 11.168], [8.99, 9.915, 11.57], [5.992, 4.056, 10.591], [6.756, 10.362, 6.369], [8.835, 9.25, 5.101], [2.785, 6.949, 11.937], [3.658, 9.387, 13.247], [10.26, 2.956, 8.742], [2.582, 0.539, 6.534], [6.294, 7.138, 6.592], [2.794, 9.774, 10.637], [7.734, 7.048, 5.911], [5.202, 6.369, 12.454], [8.452, 4.235, 9.788], [7.438, 4.685, 10.898], [6.843, 5.594, 18.355], [9.5, 4.291, 14.416], [1.507, 1.411, 10.29], [10.331, 5.324, 7.523], [3.728, 2.779, 10.323], [0.816, 5.026, 9.956], [8.77, 2.731, 9.252], [8.8, 7.304, 15.891], [3.7, 4.014, 5.844], [5.904, 8.686, 9.12], [5.131, 10.433, 18.975], [1.842, 7.452, 21.392], [5.34, 0.769, 22.92], [0.092, 1.082, 21.093], [5.339, 3.576, 22.858], [3.73, 7.962, 17.318], [8.843, 2.202, 21.387], [5.145, 1.267, 17.263], [6.573, 0.631, 11.964], [1.84, 0.769, 22.915], [3.402, 3.611, 18.745], [8.885, 10.081, 19.058], [5.343, 8.829, 22.866], [5.343, 7.453, 21.396], [6.757, 8.414, 12.934], [1.777, 10.208, 18.663], [3.593, 10.118, 22.491], [1.957, 7.637, 19.24], [0.094, 10.12, 22.489], [9.048, 4.539, 17.98], [3.591, 1.084, 21.1], [8.842, 6.017, 22.917], [5.337, 6.016, 22.92], [7.096, 8.861, 20.915], [1.774, 0.673, 16.739], [0.092, 6.336, 21.098], [9.021, 0.981, 17.55], [5.346, 7.843, 19.309], [1.84, 6.016, 22.913], [3.591, 6.336, 21.097], [1.838, 3.576, 22.852], [7.091, 6.337, 21.104], [4.281, 4.035, 14.693], [3.585, 3.606, 20.902], [0.089, 4.865, 22.482], [3.324, 2.265, 17.312], [0.091, 8.856, 20.912], [9.304, 9.283, 14.139], [0.105, 3.546, 18.743], [3.588, 4.866, 22.484], [5.34, 2.202, 21.391], [8.648, 1.608, 15.703], [0.434, 7.445, 17.226], [7.093, 10.119, 22.496], [5.315, 2.674, 19.159], [1.84, 2.201, 21.384], [6.948, 9.408, 18.892], [1.845, 8.827, 22.861], [8.84, 3.578, 22.856], [0.087, 3.607, 20.899], [2.195, 6.536, 17.333], [5.484, 6.752, 17.552], [0.064, 8.82, 18.766], [0.228, 2.171, 17.269], [7.09, 3.61, 20.905], [7.092, 1.087, 21.106], [8.843, 8.828, 22.869], [1.56, 4.761, 18.086], [6.063, 3.262, 16.873], [7.09, 4.867, 22.488], [7.165, 3.712, 18.643], [3.516, 9.234, 18.88], [8.99, 7.556, 19.26], [8.846, 0.77, 22.917], [3.64, 8.817, 15.32], [1.818, 2.525, 19.384], [3.988, 5.385, 17.913], [5.605, 9.45, 15.093], [8.761, 2.365, 19.18], [3.6, 8.86, 20.91], [10.345, 10.059, 16.988], [8.843, 7.455, 21.397], [5.636, 10.111, 13.233], [1.786, 9.548, 15.462], [1.92, 5.296, 11.366], [5.143, 1.702, 15.141], [1.601, 1.91, 15.082], [10.13, 2.396, 14.767], [2.8, 6.84, 15.336], [7.254, 8.106, 15.065], [10.42, 8.56, 15.585], [3.711, 10.356, 16.812], [5.62, 6.78, 15.491], [8.784, 6.456, 17.649], [4.241, 5.925, 14.297], [9.965, 1.252, 13.208], [7.631, 6.224, 13.669], [6.884, 3.88, 14.554], [3.07, 2.573, 13.996], [0.992, 9.731, 12.608]]}, "structure_after_r2SCAN": {"cell_angstrom": [10.5, 10.5, 28.0], "elements": "O O O O O Si O Si O O O O Si O Si O Si O Si O O O O Si O Si Si Si O Si O O O Si O Si Si O Si Si O O Si O O Si O Si O O O O O O O Si Si O O O O Si O O O O O O Si O O Si O Hf O O O O Hf Hf O O Hf O O Hf O O Hf O Hf O O O O O Hf O Hf O O O O O O O Hf O O O Hf Hf Hf O O Hf O Hf Hf O O O Hf Hf Hf O O O O O O Hf Hf Hf O O Hf O O O O O O Hf Mg O Mg O O Zr O Zr Mg O O Mg Mg O O O Mg O", "tags": "000101110101011001100000000101101110000000101101110011000101111110111101122221211211221121212222121122221221211221121212221111222112111211111212111111111111111111", "positions_angstrom": [[1.98, 3.914, 7.84], [7.871, 2.614, 7.958], [5.545, 5.747, 6.462], [4.964, 7.938, 10.254], [4.013, 0.08, 5.882], [2.483, 2.314, 11.269], [3.865, 5.486, 10.256], [8.205, 4.902, 13.718], [9.98, 6.447, 5.08], [7.454, 6.43, 10.946], [4.756, 4.007, 8.23], [7.974, 4.237, 12.274], [0.583, 4.335, 8.57], [7.034, 9.62, 9.788], [2.531, 10.073, 12.203], [0.914, 9.46, 8.82], [7.845, 2.907, 6.343], [2.09, 3.528, 12.288], [1.983, 0.081, 9.423], [8.814, 4.104, 5.822], [8.344, 1.584, 5.508], [6.611, 7.559, 8.139], [1.002, 4.284, 5.426], [5.262, 9.753, 6.498], [1.362, 9.98, 6.306], [8.335, 0.04, 6.03], [10.143, 5.045, 5.921], [9.928, 10.29, 12.748], [5.351, 8.254, 5.874], [6.895, 7.076, 12.321], [7.144, 1.123, 17.445], [2.798, 0.661, 8.134], [6.897, 8.827, 17.122], [7.7, 0.223, 10.837], [2.977, 1.193, 12.408], [9.176, 7.733, 5.719], [5.084, 4.227, 6.66], [10.095, 8.07, 7.015], [2.203, 3.553, 6.252], [0.196, 9.522, 7.371], [6.27, 3.27, 6.092], [4.989, 9.603, 8.085], [5.687, 3.754, 15.23], [9.394, 0.018, 7.285], [8.44, 1.51, 10.154], [4.597, 4.082, 9.805], [2.123, 1.965, 5.947], [4.254, 6.798, 11.179], [8.994, 9.93, 11.48], [6.002, 4.15, 10.576], [6.756, 10.362, 6.369], [8.835, 9.25, 5.101], [2.95, 6.845, 12.122], [3.661, 9.39, 13.151], [10.26, 2.956, 8.742], [2.582, 0.539, 6.534], [6.294, 7.138, 6.592], [2.801, 9.787, 10.607], [7.734, 7.048, 5.911], [5.363, 6.45, 12.39], [8.458, 4.265, 9.77], [7.454, 4.783, 10.856], [6.944, 6.107, 18.275], [9.711, 4.616, 14.164], [1.517, 1.43, 10.286], [10.331, 5.324, 7.523], [3.732, 2.848, 10.379], [0.848, 5.022, 9.959], [8.772, 2.762, 9.238], [8.81, 7.714, 15.828], [3.7, 4.014, 5.844], [5.912, 8.696, 9.1], [5.254, 10.933, 18.92], [1.922, 7.994, 21.323], [5.419, 1.311, 22.85], [0.171, 1.625, 21.024], [5.418, 4.118, 22.788], [3.811, 8.429, 17.258], [8.922, 2.744, 21.318], [5.227, 1.768, 17.246], [6.576, 0.754, 11.815], [1.919, 1.312, 22.845], [3.483, 4.115, 18.675], [8.988, 10.613, 18.941], [5.423, 9.372, 22.796], [5.422, 7.996, 21.327], [6.784, 8.588, 12.777], [1.874, 10.679, 18.595], [3.672, 10.66, 22.422], [2.044, 8.14, 19.175], [0.173, 10.662, 22.42], [9.134, 5.022, 17.916], [3.671, 1.626, 21.03], [8.922, 6.559, 22.848], [5.417, 6.558, 22.85], [7.175, 9.404, 20.845], [1.871, 1.132, 16.692], [0.171, 6.878, 21.028], [9.136, 1.474, 17.387], [5.438, 8.344, 19.227], [1.92, 6.558, 22.843], [3.671, 6.879, 21.028], [1.918, 4.119, 22.783], [7.171, 6.879, 21.035], [4.4, 4.512, 14.573], [3.665, 4.148, 20.833], [0.169, 5.408, 22.412], [3.387, 2.742, 17.27], [0.171, 9.399, 20.842], [9.286, 9.61, 14.078], [0.184, 4.009, 18.684], [3.667, 5.408, 22.414], [5.42, 2.744, 21.321], [9.018, 2.006, 15.463], [0.464, 7.897, 17.196], [7.173, 10.662, 22.426], [5.394, 3.169, 19.115], [1.92, 2.743, 21.314], [7.068, 9.897, 18.783], [1.924, 9.37, 22.792], [8.92, 4.12, 22.786], [0.166, 4.15, 20.829], [2.257, 7.005, 17.306], [5.569, 7.235, 17.451], [0.146, 9.329, 18.687], [0.376, 2.56, 17.347], [7.169, 4.153, 20.835], [7.171, 1.629, 21.036], [8.923, 9.371, 22.8], [1.64, 5.226, 18.014], [6.084, 3.775, 16.85], [7.169, 5.409, 22.419], [7.254, 4.228, 18.596], [3.638, 9.725, 18.806], [9.017, 8.103, 19.184], [8.926, 1.312, 22.847], [3.727, 9.228, 15.292], [1.918, 3.05, 19.342], [4.066, 5.898, 17.875], [5.646, 9.865, 14.879], [8.823, 2.863, 19.097], [3.68, 9.402, 20.84], [10.436, 10.494, 16.898], [8.922, 7.998, 21.328], [5.57, 10.18, 12.948], [1.893, 10.014, 15.387], [1.935, 5.32, 11.386], [5.156, 2.212, 15.114], [1.715, 2.33, 15.003], [10.358, 2.696, 14.297], [2.798, 7.276, 15.331], [7.305, 8.511, 14.928], [10.478, 8.965, 15.522], [3.83, 10.823, 16.762], [5.625, 7.227, 15.383], [8.898, 6.931, 17.596], [4.123, 6.385, 14.111], [10.122, 1.404, 12.863], [7.801, 6.495, 13.568], [7.086, 4.242, 14.643], [3.321, 2.85, 14.019], [0.99, 9.732, 12.551]]}, "run_times": ["melt and quench of 2 cells with the learned potential PET-MAD, 64 runs (162 atoms): 2,016 to 4,498 s each on 4 vCPUs (AMD EPYC, Intel Xeon).", "r²SCAN relaxation, 128 runs (162 atoms): 100 to 1,011 s each on 16 vCPUs (AMD EPYC, Intel Xeon).", "HSE06 single point, 4 runs (162 atoms): 415 to 846 s each on 16 vCPUs (AMD EPYC, Intel Xeon)."]}